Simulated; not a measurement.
{"formula": "RbGdBeSe3", "space_group": "Cmcm", "property": "refractive index and optical absorption", "method": {"name": "r²SCAN+rVV10 by independent particles, moved to HSE06's gap, without excitons, local fields, phonons or spin–orbit coupling", "program": "dft", "known_error": "We have no test on magnets, and in our tests on 54 other crystals with direct gaps over 1.2 eV, it missed the refractive index measured below the gap by 3% on average."}, "notes": ["In a magnet one shift for all transitions is crude, and those within an ion's own shell, which colour many such crystals, are missing. r²SCAN+rVV10 misplaces the f levels of Gd, so the transitions from or to them are unreliable.", "The onsets share the error of HSE06's gap. In our tests on 150 semiconductors to which it gave 1 to 4 eV, HSE06 missed the measured gap by 0.3 eV on average, and was up to about 1 eV too narrow in ionic ones.", "The remaining notes are on the crystal's structure and ground state.", "The gap in r²SCAN+rVV10 is typically 20 to 30% too narrow, by our tests.", "r²SCAN+rVV10 can choose the wrong magnetic order, or give one to a crystal that really has none."], "values": {"refractive_index_at_long_wavelengths": 2.26, "electronic_permittivity": 5.13, "refractive_index_at_589_nm": 2.39, "refractive_index_at_589_nm_by_polarisation": {"along a": 2.45, "along b": 2.28, "along c": 2.44}, "birefringence_at_long_wavelengths": 0.132, "birefringence_at_589_nm": 0.177, "abbe_number": 12, "onset_of_direct_absorption_at_1_per_μm_eV": 3.08, "onset_above_band_gap_eV": 0.16, "onset_of_direct_absorption_at_10_per_μm_eV": 3.46, "direct_absorption_at_589_nm_per_μm": 0, "efficiency_of_an_ideal_solar_cell_0.5_μm_thick_by_direct_absorption_percent": 3.5}, "structure": {"cell": {"a": 4.051, "b": 14.943, "c": 10.888}, "sites": [["Rb", "4c", 0, 0.2616, 0.25], ["Gd", "4a", 0, 0, 0], ["Be", "4c", 0, 0.5428, 0.25], ["Se", "4c", 0, 0.9478, 0.25], ["Se", "8f", 0, 0.3773, 0.5779]], "relaxed_in": "r²SCAN+rVV10", "starting_structure": "a calculated one from the Open Quantum Materials Database"}, "ground_state": {"method": "r²SCAN+rVV10", "program": "dft", "energy_above_hull_meV_per_atom": 44, "magnetic_order": "antiferromagnetic"}, "notes_on_the_results": {"notes": ["Every transition is moved up by 0.43 eV, which makes the least direct gap 3.04 eV, as in HSE06. The band gap in HSE06 is 2.92 eV, and without phonons nothing is absorbed between the two.", "The transition across r²SCAN+rVV10's least direct gap is weak: its Kane energy 2|p|²/m is 0.76 eV, as a mean over polarisations (2.3 along a, 0.00 along b and 0.00 along c). The first transition at that point whose mean Kane energy is 1 eV or more lies 0.65 eV higher.", "Some polarisation reaches 1 per μm at 3.04 eV, and at 3.42 eV all of them do, a spread of 0.38 eV. By axis, it is first reached at 3.04 eV along a, 3.42 eV along b and 3.26 eV along c.", "Up to 10 eV, the mean ε₂, smoothed by 0.1 eV, has peaks of 5.7 at 4.7 eV, 6.0 at 5.4 eV and 8.0 at 7.5 eV.", "Sunlight (AM1.5G) offers 2.3 mA/cm² above the band gap of 2.92 eV, of which a film 500 nm thick on a mirror, with no reflection at its front, absorbs 1.5 by direct transitions. With only the radiative loss of a perfect absorber with that gap, a film's efficiency would be 3.5%."]}, "run_times": {"this_property": ["HSE06 single point with band energies (24 atoms, 12 k-points, bands at 7 k-points, spin-polarised): 2.1 min on 32 vCPUs (Intel Xeon).", "PBEsol+U single point (24 atoms, 4 k-points, spin-polarised): 17 s on 4 vCPUs (Intel Xeon).", "HSE06 single point (24 atoms, 12 k-points, spin-polarised): 45 s on 32 vCPUs (Intel Xeon).", "r²SCAN+rVV10 single point with independent-particle optics (24 atoms, 72 k-points, 320 bands, k·p interpolation between the k-points, spin-polarised): 2.1 min on 16 vCPUs (AMD EPYC).", "r²SCAN+rVV10 single point with independent-particle optics (24 atoms, 72 k-points, 1 k-point for the optics, 99 empty bands, spin-polarised): 3.5 min on 16 vCPUs (Intel Xeon).", "Together these used 3.0 vCPU-hours."]}}